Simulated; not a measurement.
{"formula": "BaLu2Te4", "space_group": "Pnma", "property": "relaxed structure and formation energy", "method": {"name": "r²SCAN+rVV10", "program": "our DFT code", "known_error": "On compounds with a large volume per atom in our tests, it missed measured formation enthalpies by 0.06 eV per atom and volumes by 1.7% on average. Its competing phases and elements may have used any of our builds. Put on one zero, their energies agreed within 0.13 meV per atom in nine of ten, but about one magnetic run in fifty ended in another state."}, "notes": ["A learned potential took the relaxation's first steps, and DFT finished it. No distortion of lower symmetry was looked for, except any that an order of spins or orbitals brings, so the crystal may be unstable against one.", "The values with spin–orbit coupling rest on a further run, with no atom moved. All the others leave it out. In our tests on six compounds, our DFT code and VASP differed by 0.01 eV per atom on average in the coupling's effect on the formation energy.", "The hull is built from a list of measured and predicted phases of these elements, in the same method. Most of those were relaxed by a learned potential and then loosely by DFT, which in a few left the potential's cell as it was.", "A label such as Lu1 counts that element's sites, in the structure's order.", "The formation energy is relative to bcc Ba, hcp Lu (ferromagnetic in r²SCAN+rVV10, unlike the real metal; the moments lower that metal by about 25 meV per Lu atom) and trigonal Te.", "Our list of phases has no other structure of this formula, so none was compared.", "Without spin–orbit coupling, a narrow gap in r²SCAN+rVV10 of a compound of Sb, Te, Hg or Tl can be too wide as well as too narrow.", "With spin–orbit coupling a gap in r²SCAN+rVV10 is usually too narrow, so it needn't be nearer the real one than the gap without."], "caution": "Some of these results are doubtful; see the notes after them.", "structure": {"cell": {"a": 13.57, "b": 4.386, "c": 15.948}, "sites": [["Ba", "4c", 0.238, 0.25, 0.1704], ["Lu", "4c", 0.0572, 0.25, 0.3902], ["Lu", "4c", 0.0815, 0.25, 0.9037], ["Te", "4c", 0.0907, 0.25, 0.575], ["Te", "4c", 0.2962, 0.25, 0.8438], ["Te", "4c", 0.3748, 0.25, 0.5284], ["Te", "4c", 0.4718, 0.25, 0.2843]], "relaxed_in": "r²SCAN+rVV10", "before_relaxation": {"source": "a measured one from the Crystallography Open Database", "space_group": "Pnma", "cell": {"a": 13.536, "b": 4.385, "c": 15.936}, "sites": [["Ba", "4c", 0.2384, 0.25, 0.1699], ["Lu", "4c", 0.0581, 0.25, 0.3903], ["Lu", "4c", 0.0813, 0.25, 0.9035], ["Te", "4c", 0.0905, 0.25, 0.5753], ["Te", "4c", 0.2956, 0.25, 0.8426], ["Te", "4c", 0.3746, 0.25, 0.5282], ["Te", "4c", 0.4723, 0.25, 0.2841]]}}, "values": {"formation_energy_eV_per_atom": -1.754, "energy_above_hull_meV_per_atom": 0, "cohesive_energy_eV_per_atom": 4.81, "band_gap_eV": 0.99, "gap_is_direct": true, "least_direct_gap_eV": 0.99, "density_g_per_cm3": 6.98, "volume_Å3_per_atom": 33.9, "magnetic_order": "none", "formation_energy_with_spin_orbit_eV_per_atom": -1.744, "band_gap_with_spin_orbit_eV": 0.76, "least_direct_gap_with_spin_orbit_eV": 0.76, "dimensions_of_bonding": 3, "is_polar": false, "nearest_neighbours_Å": {"Lu–Te": 2.98, "Ba–Te": 3.5}, "neighbours": {"Ba": "8 Te at 3.50 to 3.68 Å", "Lu1 and Lu2": "6 Te at 2.98 to 3.07 Å [LuTe₆ octahedron, angles 85 to 98°]", "Te1, Te3 and Te4": "3 Lu at 2.98 to 3.02 Å and 2 Ba at 3.50 to 3.68 Å", "Te2": "3 Lu (2 at 3.05 and 1 at 3.07 Å) and 2 Ba at 3.56 Å"}, "lowest_mixture_of_other_formulas": [{"formula": "Lu2Te3", "space_group": "Fddd", "share_of_atoms": 0.714, "formation_energy_eV_per_atom": -1.55, "structure_is_from": "the Materials Project"}, {"formula": "BaTe", "space_group": "Fm-3m", "share_of_atoms": 0.286, "formation_energy_eV_per_atom": -2.114, "structure_is_from": "the Materials Project"}], "energy_above_that_mixture_meV_per_atom": -43}, "measured": ["Measured at an unlisted temperature: a = 13.536 Å, b = 4.385 Å and c = 15.936 Å (Schurz and Schleid, Crystals, 2011; COD 1508410). The relaxed volume is 0.3% larger. In the measured cell, the relaxed fractional coordinates put every atom within 0.03 Å of its measured place.", "Measured: volume 33.78 Å³/atom (293 K, diffraction)."], "notes_on_the_results": {"notes": ["Through its 8 Te, Ba shares faces with 2 Ba and 2 Lu, edges with 5 Lu, and corners with 2 Ba and 8 Lu. Through its 6 Te, Lu1 shares faces with 2 Ba, edges with 4 Lu, and corners with 6 Ba and 4 Lu (Lu–Te–Lu 123 to 133°). Through its 6 Te, Lu2 shares edges with 5 Ba and 4 Lu, and corners with 2 Ba and 4 Lu (Lu–Te–Lu 123 to 133°).", "The relaxed crystal is itself among the listed phases, one from the Materials Project, and the Materials Project or the COD lists a sample in its space group.", "No moments survive from a start with parallel spins.", "The band gap is direct, at Γ.", "Its band edges weren't searched for again with spin–orbit coupling, so its gap with that may be too wide."]}, "run_times": {"relaxation_and_ground_state": ["Our DFT code, r²SCAN+rVV10 single point (28 atoms, 12 k-points, spin-polarised): 17 s on 16 vCPUs (AMD EPYC).", "Our DFT code, r²SCAN+rVV10 single point, 3 runs (28 atoms): from 55 s (12 k-points) to 2.2 min (48 k-points) on 4 vCPUs, summing to 4.1 min.", "Our DFT code, r²SCAN+rVV10 relaxation, 2 runs (28 atoms): 26 s (24 k-points, 2 steps) and 33 s (12 k-points, 5 steps) on 16 vCPUs.", "Our DFT code, r²SCAN+rVV10 single point with band energies (28 atoms, 24 k-points, bands at 66 k-points): 4 s on one H100 GPU.", "Our DFT code, r²SCAN+rVV10 single point with band energies (28 atoms, 24 k-points, bands at 4 k-points): 12 s on 16 vCPUs (AMD EPYC).", "Our DFT code, r²SCAN+rVV10+SOC single point with band energies (28 atoms, 12 k-points, bands at 10 k-points): 58 s on 16 vCPUs (AMD EPYC).", "Together these used 55 vCPU-minutes and 4 s of an H100."]}}